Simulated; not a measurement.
{"formula": "CuZnGe2O6", "space_group": "C2/c", "property": "orbital make-up of the electronic states", "method": {"name": "r²SCAN+U (U = 3 eV on Cu), with Löwdin's projections of the states", "program": "our DFT code", "known_error": "In our tests on eleven compounds of Cr to Ni, VASP's U, which acts on other orbitals than our DFT code's, gave the d states 1 to 9 points more of the valence edge, in one made the lowest empty state another band's, and moved the d states' centre up by up to 0.4 eV and the anion's p down by up to 0.6 in the five where those were compared, while another choice of orbitals often changes a share by 10 to 60% of itself."}, "notes": ["Our DFT code projects the states on free atoms' orbitals, made orthogonal by Löwdin's method, and our own script averages over energy, so counts and shares are approximate.", "A shell's centre is the mean energy of the middle 80% of its filled states, over all its element's atoms, and its marks are the means around their 10% and 90% points. Its count includes its share of the bonds, so a formally empty shell has one too.", "What a shell has below the lowest energy that is counted, as in the 2s bands of N, O and F, is left out, so its count can be short.", "In our tests against measurement (in arXiv:1505.05245 and arXiv:2007.11150), r²SCAN put the d states of Zn and Cd 1.6 to 3.2 eV too high.", "Energies are from the valence-band top, and states are counted down to −12 eV, or −17 for Zn 3d and Ge 4s. A shell may have gaps between its marks, so its centre is a mean and needn't be a level. Weight in a distant band can pull a mark far out, and the centre too.", "The U lowers the filled states of the shell that it acts on and raises the empty ones, so these figures depend on its size.", "The shares of the highest filled and the lowest empty state are means over any states that are degenerate with them. Those within 0.3 eV can differ, since a flatter band nearby can outweigh that state.", "The rest of the states lies in shells that aren't named, such as most elements' outer s, or in no orbital, as between the atoms. Most metals' empty p shells aren't projected on, so their neighbours' counts and shares take in part of that weight.", "The remaining notes are on the crystal's structure and ground state.", "In our tests on ten oxides and oxychlorides of divalent Cu, the gap in r²SCAN with a U missed measured ones by 0.4 eV on average, and was from 1.0 too narrow to 0.4 too wide.", "r²SCAN+U can choose the wrong magnetic order, or give one to a crystal that really has none."], "caution": "The crystal's structure or ground state is in some doubt; see the notes after the results.", "values": {"filled_shells": {"Cu 3d": {"electrons_per_atom": 9.2, "centre_eV": -3.27, "lower_mark_eV": -5.5, "upper_mark_eV": -1.1}, "Zn 3d": {"electrons_per_atom": 9.9, "centre_eV": -4.37, "lower_mark_eV": -5.5, "upper_mark_eV": -2.3}, "Ge 4s": {"electrons_per_atom": 0.5, "centre_eV": -7.9, "lower_mark_eV": -8.9, "upper_mark_eV": -4.8}, "Ge 4p": {"electrons_per_atom": 1.0, "centre_eV": -4.76, "lower_mark_eV": -6.6, "upper_mark_eV": -2.1}, "O 2p": {"electrons_per_atom": 5.1, "centre_eV": -3.11, "lower_mark_eV": -6.4, "upper_mark_eV": -0.8}}, "shares_within_0.3_eV_of_the_valence_band_top_percent": {"O 2p": 63, "Cu 3d": 31, "Zn 3d": 2, "Ge 4p": 1, "the rest": 3}, "shares_within_0.3_eV_of_the_conduction_band_bottom_percent": {"Cu 3d": 70, "O 2p": 21, "Ge 4p": 2, "Ge 4s": 1, "the rest": 6}, "shares_of_the_highest_filled_state_percent": {"O 2p": 62, "Cu 3d": 34, "Ge 4p": 1, "Zn 3d": 1, "the rest": 2}, "shares_of_the_lowest_empty_state_percent": {"Cu 3d": 70, "O 2p": 19, "Ge 4p": 2, "Ge 4s": 1, "the rest": 7}}, "structure": {"cell": {"a": 9.838, "b": 9.288, "c": 5.144, "beta": 105.68}, "sites": [["Cu", "4e", 0, 0.0953, 0.25], ["Zn", "4e", 0, 0.7395, 0.25], ["Ge", "8f", 0.2009, 0.408, 0.2847], ["O", "8f", 0.1135, 0.0922, 0.6214], ["O", "8f", 0.1192, 0.2585, 0.1156], ["O", "8f", 0.1438, 0.4362, 0.5809]], "relaxed_in": "r²SCAN+U (U = 3 eV on Cu)", "starting_structure": "a calculated one from the Alexandria database"}, "ground_state": {"method": "r²SCAN+U", "program": "our DFT code", "energy_above_hull_meV_per_atom": 47, "magnetic_order": "antiferromagnetic"}, "notes_on_the_results": {"notes": ["The remaining notes are on the crystal's structure and ground state.", "The electrons with a U may settle in several states, and this is the lowest that a search found in this cell."]}, "run_times": {"this_property": ["Our DFT code, r²SCAN+U single point with density of states (20 atoms, 80 k-points, 891-point k-mesh for the density of states, spin-polarised): 2.8 min on 16 vCPUs (AMD EPYC)."]}}